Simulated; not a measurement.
{"step": "Ta(NH3)F* → Ta(NH3)* + F*", "face": "ε-TaN(10-11)", "about": "Part of a network of reactions for the thermal atomic layer deposition of TaN on itself. The slab was cut from the crystal at rev-vdW-DF2's lattice (a = 5.210, c = 2.913 Å), and is 9.2 Å thick, with its lowest 58% of atoms held and N outermost. In rev-vdW-DF2 it had the lowest surface energy of 12 endings with the film's own formula, of 4 low-index faces that aren't polar, each in its smallest cell. In rev-vdW-DF2's tests of this slab with Cl, CO and an adatom, a finer k-mesh than the energies' moved an energy of adsorption by up to 0.02 eV (0.7%), a wider cell (where the site was the same) by 0.006 eV (0.3%), and more held layers by 0.03 eV (1.1%), where the percentages are of those energies' mean size. Vibrations are taken on a rigid slab, so by the reduced mass the stretch of a bond to one of its N, other than H's, can be a quarter or more too low. The film is taken to be this form of the crystal, though it may grow in another, or be amorphous.", "method": "Plane-wave PAW DFT in our DFT code. rev-vdW-DF2 made the structures and vibrations, from starts that learned potentials proposed, and r²SCAN+rVV10, optB88-vdW and RPBE are single points on those structures. optB88-vdW is close kin to rev-vdW-DF2, so their agreement shows little, and RPBE has no dispersion, so it binds large fragments too weakly. A star marks what is adsorbed. Each fragment is alone in its cell on a clean face, where a film that grows is crowded and rough. Energies are electronic, with no zero-point energy unless they say so. The slab is Ta48N48, with its lowest 56 atoms held, in a cell of 1.12 nm² by 25 Å, with a dipole correction. Its k-mesh is 2×2 shifted for structures and 3×3 shifted for energies, which are extrapolated from a Gaussian smearing of 0.2 eV. Each energy had a search for lower electronic states. rev-vdW-DF2's also tested for a magnet, and the other methods have spin only where it found one. Wavenumbers are with the slab held still, so by the reduced mass the stretch of a bond to one of its atoms is too low, by up to about half where that atom is much the lighter. Reactants and products are each at their lowest found, and apart, from runs that aren't among those timed here. Atoms count as bonded within 1.22 times the sum of their covalent radii plus 0.1 Å, and hollows of different stacking aren't told apart.", "search": "The learned potential PET-MAD began 18 scans and 40 guesses with the bonds half made, and refined the lowest, which it also tried at 24 other places. Another learned potential climbed from 32 copies of the lowest tops. DFT tried 3 of the lowest paths, and a lower one may exist. Moves between sites and conformers are taken to be faster than the step. One calculator jumped between all these structures, which is the likely cause of any warning on its trajectory's energy.", "known_errors": ["Against 15 barriers of small molecules on Ru, Rh, Ir and NiAl, derived from measurements (three are those of functionals that match molecular beams, one of them RPBE), the mean absolute error was 0.41 eV (46% of the mean size) in rev-vdW-DF2, 0.50 (55%) in r²SCAN+rVV10, 0.35 (39%) in optB88-vdW and 0.16 (18%) in RPBE. On average rev-vdW-DF2 put the 7 from the gas 0.56 eV (77%) too low, the 5 splittings on the surface 0.29 eV (31%) too low and the 3 recombinations 0.28 eV (22%) too high. In rev-vdW-DF2, 29 differences between them of over 0.2 eV (0.87 on average) were 58% off, and 86% had the right sign. So rev-vdW-DF2 missed our pass mark (0.2 eV and 25%, with differences under 50% off and 85% right in sign). RPBE met it. Trends between faces are barely tested. No measured case had a halogen, a precursor or a large ligand, or was on Mo or a silicide.", "In all 26 whole reactions that were checked against tabulated enthalpies (of metal halides, carbonyls and RuO₄), all four methods put the way from the gaseous precursor to the film too far uphill, by a mean 1.6 to 1.9 eV a molecule (47% to 57% of the mean size). Their spread doesn't show this error, and how it's shared among the steps is unknown.", "A random 162 steps were searched again on PET-MAD alone, about three times as hard and from another seed. In rev-vdW-DF2 its top was over 0.1 eV lower (about 14% of a typical barrier) in 24, and that much higher in 11. Only 10 of the lower ones were converged saddles that lead to the products, and those were at most 0.5 eV lower.", "As a test of the program alone, VASP made r²SCAN+rVV10 single points on the same structures for 1099 steps of smaller fragments without spin. Its barriers differed from our DFT code's by a mean 0.004 eV (0.6% of their mean size), and by at most 0.03."], "outcome": "The top is a saddle that was converged on DFT's forces, with a negative curvature along its mode. DFT relaxations from its two sides gave the structures before and after it. Those could stop at 0.05 eV/Å, so either may be a shelf and no true minimum.", "top_above_the_reactants_eV": {"rev-vdW-DF2": 1.01, "r²SCAN+rVV10": 1.02, "optB88-vdW": 1.01, "RPBE": 1.08, "range": "0.07 eV, 7% of their mean size (0.01 eV without RPBE)"}, "reaction_energy_eV": {"rev-vdW-DF2": 0.27, "r²SCAN+rVV10": 0.34, "optB88-vdW": 0.27, "RPBE": 0.26, "range": "0.08 eV, 28% of their mean size (0.07 eV without RPBE)", "signs": "agree"}, "rates": {"about": "By transition-state theory, at kT/h over the highest in free energy of the top and the two sides, with no tunnelling, diffusion or count of equivalent paths. Where two fragments meet, a constant is per site, and is to be multiplied by both coverages. The adsorbate's atoms vibrate harmonically on a rigid slab, with imaginary modes and those under 50 cm⁻¹ raised to that, which understates the entropy of what is loosely bound.", "°C": [200, 300, 400], "forward": {"rev-vdW-DF2_zero_point_change_to_the_top_eV": -0.02, "rev-vdW-DF2_prefactor_over_the_top_at_300_°C_per_s": "2.6e+12", "log10_rate_constant_per_s": {"rev-vdW-DF2": [1.8, 3.7, 5.0], "r²SCAN+rVV10": [1.7, 3.6, 4.9], "optB88-vdW": [1.8, 3.7, 5.0], "RPBE": [1.0, 3.0, 4.4], "range": [0.8, 0.7, 0.6], "range_without_RPBE": [0.1, 0.1, 0.1]}}, "backward": {"rev-vdW-DF2_zero_point_change_to_the_top_eV": 0.0, "rev-vdW-DF2_prefactor_over_the_top_at_300_°C_per_s": "8.0e+11", "log10_rate_constant_per_s": {"rev-vdW-DF2": [3.9, 5.3, 6.3], "r²SCAN+rVV10": [4.6, 5.9, 6.8], "optB88-vdW": [4.0, 5.4, 6.4], "RPBE": [3.1, 4.6, 5.7], "range": [1.5, 1.3, 1.1], "range_without_RPBE": [0.7, 0.6, 0.5]}}}, "in_rev-vdW-DF2": {"apart": {"Ta(NH3)F*": "Ta to 2 N and 4 Ta", "Ta(NH3)*": "Ta to 2 N and 4 Ta", "F*": "F to 1 Ta"}, "along_the_path": {"before": {"eV_against_the_top_on_the_structures_mesh": -0.98, "parting_Ta1–F2_Å": 1.92, "bonded": "Ta to 2 N and 4 Ta"}, "top": {"eV_against_the_top_on_the_structures_mesh": 0.0, "parting_Ta1–F2_Å": 3.04, "bonded": "Ta to 2 N and 4 Ta; F to 1 Ta"}, "after": {"eV_against_the_top_on_the_structures_mesh": -0.88, "parting_Ta1–F2_Å": 5.02, "bonded": "Ta to 2 N and 4 Ta; F to 1 Ta"}}, "at_the_top": {"bonds_to_the_slab_Å": {"Ta1–N(s)": [1.99, 1.99], "Ta1–Ta(s)": [2.81, 2.82, 3.04, 3.35], "F2–Ta(s)": [2.06]}, "own_bonds_Å": {"Ta1–N3": 2.26, "N3–H4": 1.02, "N3–H5": 1.04, "N3–H6": 1.03}, "bader_charge_e": 0.43, "bader_charges_e": {"Ta1": 1.14, "F2": -0.78, "N3": -1.15, "H4": 0.39, "H5": 0.46, "H6": 0.38}, "work_function_eV": {"clean": 4.28, "with_it": 2.9}, "d_band_centre_of_the_bonded_atoms_when_clean_eV": 0.95, "largest_move_of_a_slab_atom_Å": 0.21, "wavenumbers_cm-1": "71i 51 114 123 158 182 185 194 363 386 572 635 1211 1567 1586 3173 3365 3428", "structure_Å": "Ta1 0.00 0.00 0.93; F2 1.13 2.82 1.01; N3 0.35 0.98 2.94; H4 1.00 0.51 3.58; H5 0.80 1.84 2.60; H6 -0.49 1.25 3.47; Ta(s) -1.74 0.26 -1.27; Ta(s) 0.25 -2.44 -0.86; Ta(s) 0.13 2.87 -0.80; N(s) 0.36 0.80 -0.86; Ta(s) 2.43 0.07 -0.51; N(s) -1.25 -1.35 0.19"}}, "run_times": ["a search for a fragment's poses with the learned potential PET-MAD (102 atoms): 543 s on 16 vCPUs (AMD EPYC).", "a search for a step's saddles with the learned potential PET-MAD (102 atoms): 997 s on 16 vCPUs (AMD EPYC).", "rev-vdW-DF2 search for a saddle and its ends in our DFT code, with the learned potential PET-MAD choosing the steps, 2 runs (102 atoms): 2,013 to 2,279 s each on 16 vCPUs (Intel Xeon).", "rev-vdW-DF2 relaxation of a slab in our DFT code (96 atoms): 72 s on 16 vCPUs (AMD EPYC).", "rev-vdW-DF2 single point on a slab in our DFT code, with a search for lower electronic states, 3 runs (96 to 102 atoms): 51 to 1,028 s each on 16 vCPUs (Intel Xeon).", "r²SCAN+rVV10 single point on a slab in our DFT code, with a search for lower electronic states, 2 runs (96 to 102 atoms): 262 to 514 s each on 16 vCPUs (AMD EPYC, Intel Xeon).", "optB88-vdW single point on a slab in our DFT code, with a search for lower electronic states, 2 runs (96 to 102 atoms): 78 to 339 s each on 16 vCPUs (AMD EPYC, Intel Xeon).", "RPBE single point on a slab in our DFT code, with a search for lower electronic states, 2 runs (96 to 102 atoms): 153 to 303 s each on 16 vCPUs (Intel Xeon).", "searches for saddles and their ends with a learned potential, and not DFT (102 atoms): 45 s on one shared H100.", "rev-vdW-DF2 force constants of an adsorbate by finite differences in our DFT code (102 atoms): 950 s on 16 vCPUs (AMD EPYC)."]}